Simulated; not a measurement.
{"film": "amorphous In–Ga–Zn oxide (In:Ga:Zn = 4:1:1)", "defect": "an oxygen vacancy", "method": "Plane-wave PAW DFT in VASP 6.6.1, with the potentials In_d, Ga_d_GW, Zn, O and H, at 450 eV, in a periodic amorphous cell of about 72 metal atoms, made self-consistent at the one k-point (¼, ¼, ¼). Each run begins with a rough one in PBEsol, which in a charged cell gives a BRMIX warning, as it starts from neutral atoms. Every run is a single point at a structure that r²SCAN relaxed in our DFT code, in a cell that a learned potential had quenched. A defect's structure is a minimum from a search about one site. It needn't be the lowest there, nor its charge the stable one. The cell has one defect for about 100 O, and a uniform background cancels any charge. Its O are matched to the perfect film's by the least movement, which also names any vacant site, and a distance from the defect is from the nearest of that site and its H. r²SCAN and LAK are meta-GGAs, and HSE06 is a screened hybrid. A quadrupole coupling, as NMR sees it, is C_Q = eQV_zz/h, where V_zz is the largest principal value in size of the electric field gradient at the nucleus, with the atoms at rest and no spin. η is that tensor's asymmetry, from 0 to 1, and near 1 the sign of C_Q means little. Q is 2.85783 for ²H, −25.58 for ¹⁷O, 772 for ¹¹⁵In, 107 for ⁷¹Ga and 122 for ⁶⁷Zn, in mb (Pyykkö, Mol. Phys. 116, 1328, 2018), the last good to 8%. The cores are frozen, so their polarisation is left out. The atoms described are any H, any hydroxyl's O, the nearest metal to any H on metal and, where electrons are trapped, the nearby metal or pair of metals whose spheres gain most s electrons in r²SCAN. Beside an H, those must also match the metals that hold the electrons in our DFT code. If that leaves no O or no metal, the most changed one is added, which is that within 4 Å whose 1s level the defect moves most, up or down. In, Ga and Zn count as bonded to O within 2.65, 2.35 and 2.5 Å, and to H within 2.45, 2.2 and 2.25, and H to O within 1.3.", "film's_making": "The film is modelled by 7 cubic, periodic and stoichiometric cells of 174 atoms, with no surface and no hydrogen of their own. A learned potential cooled each from a melt, at 10 K/ps from 1,900 to 700 K, at no pressure. 1 more of this film's cells was dropped for beginning to crystallise. r²SCAN relaxed the cells to zero pressure, though a cube keeps a shear stress of about 1 GPa, and aged them: it put a vacancy (neutral, and +2) or a proton at each O, or a hydride beside each metal atom, relaxed, undid that and relaxed again, and kept any form that was over 0.04 eV lower with no O–O or metal–metal bond. A wider search can still find lower ones. A sputtered or ALD film isn't made so, and its structure may differ.", "known_errors": "Against PySCF's r²SCAN with all electrons in 11 small molecules, the gradients at In, Ga and Zn were on average 10 to 12% too small with the usual potentials, and 2 to 4% with semicore ones, which free the next s and p shells. With either they were about 4% too small at O, and 3% too large at H. In four cells of amorphous InGaZnO₄, semicore potentials raised In's by 10%, Ga's by 9% and Zn's by 4%. No value here is corrected for that. In five defects' cells with the usual potentials, a cutoff of 600 eV or four k-points moved an element's in r²SCAN by under 1% on average. No larger cell was tried, and no second code has repeated a film.", "lab_check": "Against seven measured couplings of Zn, Ga and O in crystalline oxides and hydroxides, r²SCAN's median miss was 20%, which misses our bar of 15%, LAK's 20% and HSE06's 18%. r²SCAN's were 20 to 26% too small at three Ga, 43% at the one Zn, and up to 17% too large at three O. With semicore potentials, which we tried afterwards, its median miss was 18%. We found none at In or H, or in a film.", "series": "Quadrupole couplings: oxygen vacancies in amorphous In–Ga–Zn oxide (In:Ga:Zn = 4:1:1)", "cell": {"name": "cell 6, site 173", "atoms_with_no_defect": "In48 Ga12 Zn12 O102", "side_Å": 13.17, "film's_density_g/cm³": 6.37}, "charge": "+2", "metals_about_the_vacant_site_in_the_perfect_film": "In2Ga", "atoms_within_4_Å_of_the_defect_or_described_below,_by_their_numbers_in_this_cell,_xyz_in_Å": "the vacant site: 0.00 0.00 0.00; In 29: -0.92 -1.29 1.71; Ga 51: 0.47 -0.35 -2.55; O 114: 1.14 1.27 -2.04; In 42: 0.11 2.62 -0.88; O 97: -1.38 -2.42 -0.05; O 152: 1.57 2.37 0.64; O 100: -1.36 -0.40 -2.56; Zn 70: 2.79 0.87 0.64; O 166: 0.24 -0.08 3.03; O 96: -1.90 2.09 -1.36; O 79: 1.90 -1.42 -2.18; O 128: -2.77 -0.06 1.75; O 104: 3.04 -1.02 0.94; O 126: 0.50 -2.89 1.83; In 23: -2.23 -2.40 -2.01; O 99: -1.66 2.40 2.52", "about_this_form": ["The perfect film here is a lower form of the cell, to which the search for this defect led."], "nuclei": [{"nucleus": "¹⁷O of atom 114", "is": "the most changed O within 4 Å", "neighbours_(and_how_many_O_each_metal_has)": "Ga at 1.83 Å (4 O), In at 2.06 Å (5 O), In at 2.11 Å (5 O)", "from_the_defect_Å": 2.66, "in_the_perfect_film": "Ga at 1.85 Å (4 O), In at 2.02 Å (5 O), In at 2.09 Å (5 O)", "moved_from_there_Å": 0.12, "in_the_perfect_film_in_r²SCAN": {"C_Q_MHz": 5.26, "η": 0.23}, "C_Q_MHz": {"r²SCAN": 5.41, "LAK": 5.09, "HSE06": 5.58}, "η": {"r²SCAN": 0.25, "LAK": 0.25, "HSE06": 0.25}}, {"nucleus": "¹¹⁵In of atom 29", "is": "the most changed metal within 4 Å", "neighbours": "O at 2.13, 2.14, 2.14, 2.23 and 2.27 Å; nearest metal Ga at 3.02 Å", "from_the_defect_Å": 2.33, "in_the_perfect_film": "O at 2.04, 2.16, 2.19, 2.25, 2.30 and 2.54 Å; nearest metal Ga at 3.19 Å", "moved_from_there_Å": 0.3, "in_the_perfect_film_in_r²SCAN": {"C_Q_MHz": -124, "η": 0.96}, "C_Q_MHz": {"r²SCAN": 308, "LAK": 302, "HSE06": 327}, "η": {"r²SCAN": 0.32, "LAK": 0.32, "HSE06": 0.33}}], "other_atoms_within_4_Å": {"columns": "the atom (and its neighbours), its distance from the defect in Å, C_Q in MHz in the perfect film in r²SCAN, the same here in r²SCAN, LAK and HSE06, and η here in r²SCAN", "rows": ["Ga 51 (4 O) 2.61 10.6 27.0 27.1 28.1 0.69", "In 42 (5 O) 2.77 315 457 449 479 0.24", "O 97 (In3) 2.78 5.00 5.56 5.09 5.91 0.68", "O 152 (InZn2) 2.92 4.52 4.85 4.54 5.02 0.24", "O 100 (In3Ga) 2.93 3.81 4.21 3.99 4.29 0.65", "Zn 70 (4 O) 3.00 -33.4 -27.2 -27.4 -29.0 0.27", "O 166 (InGaZn) 3.04 5.15 5.32 4.99 5.46 0.74", "O 96 (In3) 3.13 4.54 4.09 3.87 4.23 0.41", "O 79 (InGa2) 3.22 5.38 4.96 4.72 -5.09 0.99", "O 128 (In3Ga) 3.28 2.20 2.90 2.83 2.95 0.53", "O 104 (InZn2) 3.34 5.38 5.55 5.11 5.81 0.15", "O 126 (In2GaZn) 3.46 1.97 2.03 1.97 2.08 0.60", "In 23 (6 O) 3.84 157 -135 -133 -144 0.91", "O 99 (InGaZn) 3.85 4.94 5.50 5.04 5.78 0.30"]}, "run_times": ["r²SCAN ground state, with core levels and field gradients, in VASP, 2 runs (173 to 174 atoms): 642 to 668 s each on 16 vCPUs (AMD EPYC, Intel Xeon).", "LAK ground state, with core levels and field gradients, in VASP (173 atoms): 549 s on 16 vCPUs (AMD EPYC).", "HSE06 ground state, with core levels and field gradients, in VASP (173 atoms): 4,179 s on 16 vCPUs (AMD EPYC)."]}